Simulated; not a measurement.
{"material": "amorphous SiO₂/largely crystalline HfO₂ with an oxide layer of 75% Ce and 25% Gd", "family": "dipole layers between amorphous silica and largely crystalline hafnia", "design": {"dopant": "Ce", "codopant": "Gd", "share": 25}, "added_cations_1e14_per_cm2": {"Ce": 5.44, "Gd": 1.81}, "method": "Learned potentials made this structure. NEP89 quenched the two films, and PET-MAD relaxed them, and then, with every mass set to 25 u, melted the middle of the stack at 5000 K, held it at 3200 K for 4.5 ps, cooled it to 1400 K in 9 ps and then to 100 K, and relaxed it. r²SCAN in VASP at 420 eV (PAW, Γ point, dipole correction) then relaxed it for up to 12 steps, towards 0.12 eV/Å. Atoms tagged 0 stayed where the potentials put them, and those tagged 2 moved as one body. A threshold shift is the vacuum step of a blank, which is the same stack with a layer of HfO₂, less this stack's. The learned potential is poor for open 4f shells, so it melted Y in place of Gd, and only the DFT relaxation tells the two apart. There Gd is trivalent, with its 4f electrons held in the core, so their levels are left out of the gap. Our DFT code has no PAW file of Eu, Gd or Yb with 4f in the core, so VASP calculated these cells. The undoped ones are our DFT code's.", "check_against_measurements": "This method missed its check: for six elements, differences between mean shifts were 0.32 V off, where 0.25 was allowed and predicting no change gives 0.44. That supports a large change's direction, and not its size. The other quantities are unchecked. No measured shift was compared for Ce. Measured with Gd alone, in other stacks: about −0.35 V from a cap of unknown dose, though +0.11 V without the gate's silicon overlayer (Caraveo-Frescas et al., Applied Physics Letters, 2012).", "limits": "There is no silicon channel, gate metal or fixed charge, and the layer was put at the interface by hand. The potentials have no explicit long-range electrostatics. PET-MAD's energies favour large dipoles more than r²SCAN's do, so it probably exaggerates differences between layers. The slab's free faces can set its gap. The melt's height is fixed by an assumed volume for each oxide, which the added thickness mostly repeats.", "note": "This is one small glass. Its step scatters from glass to glass by 0.6 to 1.2 V, depending on the layer, so only the mean of many is a prediction. A state's shares are of its weight inside VASP's PAW spheres, and another division would give other shares.", "zero_of_the_shifts": "The blank only adds HfO₂ to HfO₂, which should shift nothing, yet its vacuum step lies 0.26 ± 0.05 V from that of the stack with no layer, for an unknown cause. So the zero of these shifts is unsure by about that much, and those from the blank were mostly more negative than the measured ones.", "threshold_shift_of_all_cells_V": {"mean": -0.508, "standard_error": 0.065, "cells": 121, "mean_from_the_stack_with_no_layer": -0.233}, "r2SCAN": {"vacuum_step_hafnia_less_silica_eV": -0.555, "slab_gap_eV": 0.72, "highest_filled_state_shares": {"Si": 0.0, "O": 0.82, "Hf": 0.02, "Ce": 0.14, "Gd": 0.01}, "lowest_empty_state_shares": {"Si": 0.0, "O": 0.01, "Hf": 0.0, "Ce": 0.99, "Gd": 0.0}, "threshold_shift_V": -1.05, "largest_force_left_eV_per_angstrom": 0.783, "dopants": {"Ce": {"effective_coordination_number": 4.88, "oxygen_bond_angstrom": 2.201, "share_of_its_oxygens_on_Si": 0.32, "share_of_its_oxygens_on_Hf": 0.68}, "Gd": {"effective_coordination_number": 5.73, "oxygen_bond_angstrom": 2.31, "share_of_its_oxygens_on_Si": 0.42, "share_of_its_oxygens_on_Hf": 0.58}}, "Si_O_Si_bridges": 41, "oxygens_on_one_Si": 14, "O_O_bonds": 0}, "structure_from_the_learned_potentials": {"cell_angstrom": [10.5, 10.5, 30.0], "elements": "Si Si O O Si O O Si O Si Si Si O O O O Si Si O O O O Si O O O O O Si O Si O O O O O Si O Si O Si O O O O O O O O O Si O Si Si Si Si O Si O O O O O Si Si O O O O O O Si O Hf O Hf O O O O O O O O O Hf O Hf Hf O O O O O O Hf Hf O Hf Hf O O O O O O Hf Hf O Hf Hf Hf O O Hf O Hf O O Hf O Hf O O Hf Hf O Hf O O O O O O Hf O O O O Hf O Hf O O O O Ce O O Ce O O Gd O O O O O Ce Ce O Ce O Gd O O Ce", "tags": "01100001000110100010110101011010010101101011100000010111000111101101010122212111112121121221121211112112222111212221222222221211222111221122111111111111111111111111111", "positions_angstrom": [[4.136, 7.156, 6.662], [8.536, 1.169, 13.489], [9.366, 5.145, 10.981], [8.192, 3.64, 8.98], [0.783, 10.255, 6.314], [3.46, 0.611, 9.346], [5.888, 6.121, 8.88], [4.284, 6.226, 11.941], [10.328, 5.417, 8.258], [1.398, 2.364, 6.807], [1.23, 7.497, 6.233], [7.047, 6.911, 13.488], [7.329, 1.181, 12.353], [1.045, 3.868, 6.383], [2.747, 2.825, 10.502], [9.166, 0.664, 9.179], [3.33, 0.616, 7.738], [4.938, 7.411, 9.277], [5.458, 6.407, 13.053], [4.761, 0.127, 7.199], [5.596, 2.865, 13.349], [1.778, 8.78, 11.831], [5.347, 4.935, 7.858], [2.596, 1.009, 12.238], [4.253, 4.158, 8.767], [7.507, 3.568, 11.514], [7.31, 9.97, 7.415], [1.419, 6.578, 10.175], [9.277, 6.702, 11.364], [4.71, 5.647, 6.542], [8.717, 3.768, 10.493], [0.608, 2.029, 8.188], [0.932, 1.259, 5.678], [1.032, 0.701, 10.342], [3.703, 7.352, 8.22], [4.367, 4.758, 11.313], [5.804, 9.42, 7.483], [5.353, 2.435, 10.714], [1.552, 7.209, 11.687], [8.168, 1.87, 7.033], [10.433, 1.552, 9.557], [9.794, 10.191, 6.91], [3.442, 7.34, 15.466], [7.94, 1.783, 14.882], [2.752, 6.406, 12.463], [0.265, 6.257, 5.789], [1.03, 7.616, 7.862], [5.348, 8.243, 6.415], [2.071, 10.156, 7.332], [5.714, 8.797, 8.987], [7.937, 3.423, 7.406], [10.028, 2.79, 10.511], [8.584, 0.428, 7.657], [2.58, 1.158, 10.63], [4.219, 3.534, 10.283], [2.992, 3.698, 15.817], [6.418, 3.913, 7.23], [10.377, 4.962, 6.696], [2.784, 7.264, 5.805], [4.506, 7.361, 10.81], [9.145, 10.178, 13.678], [0.052, 6.953, 12.347], [4.496, 4.29, 15.99], [0.256, 6.779, 9.027], [6.387, 2.49, 12.027], [7.909, 7.075, 12.119], [2.973, 2.084, 7.109], [9.513, 7.425, 9.891], [0.846, 8.879, 5.462], [2.338, 4.019, 14.361], [8.918, 4.305, 6.451], [2.205, 1.003, 15.849], [3.551, 0.34, 24.474], [10.171, 7.338, 23.01], [6.037, 2.088, 22.71], [8.541, 5.505, 20.398], [6.034, 5.588, 22.717], [10.037, 9.216, 19.046], [4.795, 9.118, 18.837], [9.844, 3.812, 20.867], [7.335, 9.111, 18.681], [7.378, 2.036, 18.75], [0.786, 9.086, 22.718], [4.69, 1.936, 18.805], [0.783, 5.589, 22.723], [0.756, 0.366, 19.031], [9.862, 1.991, 18.744], [2.258, 2.089, 24.102], [6.076, 0.304, 18.937], [8.799, 3.837, 24.478], [8.76, 2.094, 22.514], [7.44, 7.35, 20.548], [2.036, 9.044, 18.318], [3.513, 2.095, 22.518], [9.952, 0.448, 20.876], [10.17, 3.838, 23.007], [3.421, 1.938, 20.401], [9.764, 3.586, 16.742], [0.639, 3.749, 18.44], [8.627, 2.104, 20.435], [6.036, 9.087, 22.715], [7.289, 3.845, 20.548], [0.626, 8.522, 14.906], [3.511, 9.086, 22.521], [3.549, 3.838, 24.476], [8.757, 5.587, 22.522], [2.257, 5.587, 24.107], [3.416, 9.078, 20.301], [1.766, 5.138, 19.496], [8.573, 9.129, 20.402], [2.256, 9.086, 24.105], [2.027, 8.362, 16.321], [8.799, 0.341, 24.469], [8.798, 7.338, 24.48], [7.506, 9.086, 24.103], [9.891, 7.238, 20.873], [10.174, 0.338, 23.001], [6.358, 3.837, 24.528], [3.508, 5.587, 22.52], [7.508, 2.089, 24.099], [3.548, 7.337, 24.475], [4.924, 0.339, 23.004], [6.36, 0.34, 24.528], [1.108, 3.836, 24.534], [3.4, 5.727, 20.397], [7.506, 5.587, 24.105], [7.004, 3.596, 16.758], [8.533, 1.998, 16.979], [1.111, 0.339, 24.528], [1.108, 7.34, 24.538], [6.358, 7.338, 24.531], [7.404, 0.33, 20.548], [4.709, 0.303, 20.844], [1.51, 1.001, 17.272], [4.92, 3.838, 23.003], [8.76, 9.084, 22.52], [4.337, 3.835, 20.762], [4.632, 5.814, 18.783], [0.786, 2.09, 22.715], [4.92, 7.336, 23.004], [6.474, 0.569, 16.87], [6.046, 7.417, 19.075], [8.984, 7.544, 16.741], [1.722, 2.418, 19.548], [2.025, 3.915, 17.036], [7.443, 5.778, 14.587], [7.93, 9.153, 16.253], [9.752, 5.354, 18.727], [6.204, 7.434, 16.988], [1.252, 2.9, 12.968], [2.201, 0.168, 20.428], [7.254, 5.652, 18.66], [8.512, 5.411, 16.684], [9.817, 2.086, 12.987], [6.727, 8.214, 14.364], [4.76, 7.38, 20.845], [1.174, 6.741, 17.08], [2.259, 7.45, 20.528], [5.184, 6.411, 15.577], [5.922, 3.861, 18.805], [3.458, 2.072, 15.777], [0.856, 9.902, 13.47], [2.71, 10.07, 15.336], [5.764, 2.316, 15.404], [9.283, 0.177, 16.763], [1.177, 1.46, 14.662], [0.641, 7.205, 18.998]]}, "structure_after_r2SCAN": {"cell_angstrom": [10.5, 10.5, 30.0], "elements": "Si Si O O Si O O Si O Si Si Si O O O O Si Si O O O O Si O O O O O Si O Si O O O O O Si O Si O Si O O O O O O O O O Si O Si Si Si Si O Si O O O O O Si Si O O O O O O Si O Hf O Hf O O O O O O O O O Hf O Hf Hf O O O O O O Hf Hf O Hf Hf O O O O O O Hf Hf O Hf Hf Hf O O Hf O Hf O O Hf O Hf O O Hf Hf O Hf O O O O O O Hf O O O O Hf O Hf O O O O Ce O O Ce O O Gd O O O O O Ce Ce O Ce O Gd O O Ce", "tags": "01100001000110100010110101011010010101101011100000010111000111101101010122212111112121121221121211112112222111212221222222221211222111221122111111111111111111111111111", "positions_angstrom": [[4.136, 7.156, 6.662], [8.651, 1.382, 13.346], [9.467, 5.146, 10.946], [8.192, 3.64, 8.98], [0.783, 10.255, 6.314], [3.46, 0.611, 9.346], [5.888, 6.121, 8.88], [4.302, 6.231, 11.946], [10.328, 5.417, 8.258], [1.398, 2.364, 6.807], [1.23, 7.497, 6.233], [7.058, 6.885, 13.488], [7.474, 1.346, 12.191], [1.045, 3.868, 6.383], [2.758, 2.842, 10.5], [9.166, 0.664, 9.179], [3.33, 0.616, 7.738], [4.938, 7.411, 9.277], [5.417, 6.516, 13.09], [4.761, 0.127, 7.199], [5.634, 2.842, 13.331], [1.932, 8.706, 11.569], [5.347, 4.935, 7.858], [2.631, 0.996, 12.224], [4.253, 4.158, 8.767], [7.432, 3.749, 11.463], [7.31, 9.97, 7.415], [1.426, 6.447, 10.134], [9.303, 6.697, 11.355], [4.71, 5.647, 6.542], [8.709, 3.807, 10.498], [0.608, 2.029, 8.188], [0.932, 1.259, 5.678], [1.042, 0.742, 10.361], [3.703, 7.352, 8.22], [4.432, 4.754, 11.333], [5.804, 9.42, 7.483], [5.367, 2.444, 10.676], [1.601, 7.152, 11.594], [8.168, 1.87, 7.033], [10.424, 1.556, 9.564], [9.794, 10.191, 6.91], [3.964, 7.836, 15.681], [7.923, 1.531, 14.795], [2.751, 6.349, 12.443], [0.265, 6.257, 5.789], [1.03, 7.616, 7.862], [5.348, 8.243, 6.415], [2.071, 10.156, 7.332], [5.714, 8.797, 8.987], [7.937, 3.423, 7.406], [9.97, 2.744, 10.572], [8.584, 0.428, 7.657], [2.601, 1.171, 10.622], [4.233, 3.55, 10.283], [2.891, 3.576, 15.787], [6.418, 3.913, 7.23], [10.377, 4.962, 6.696], [2.784, 7.264, 5.805], [4.5, 7.352, 10.802], [9.628, 10.606, 13.087], [0.097, 7.034, 12.307], [4.362, 4.183, 16.026], [0.256, 6.779, 9.027], [6.406, 2.571, 11.978], [7.909, 6.954, 12.09], [2.973, 2.084, 7.109], [9.536, 7.448, 9.89], [0.846, 8.879, 5.462], [2.324, 3.959, 14.293], [8.918, 4.305, 6.451], [2.225, 0.842, 15.588], [3.663, 0.042, 24.3], [10.283, 7.039, 22.836], [6.149, 1.79, 22.536], [8.659, 5.236, 20.27], [6.147, 5.289, 22.544], [10.16, 8.943, 18.85], [4.933, 8.807, 18.701], [10.022, 3.484, 20.612], [7.442, 8.802, 18.578], [7.443, 1.756, 18.666], [0.898, 8.788, 22.544], [4.77, 1.621, 18.644], [0.896, 5.29, 22.55], [0.907, 0.077, 18.981], [9.946, 1.594, 18.596], [2.37, 1.79, 23.928], [6.169, 0.003, 18.857], [8.912, 3.538, 24.305], [8.872, 1.795, 22.341], [7.554, 7.063, 20.434], [2.244, 8.876, 18.43], [3.625, 1.797, 22.344], [10.079, 0.127, 20.727], [10.283, 3.54, 22.833], [3.522, 1.627, 20.251], [9.671, 3.318, 16.773], [0.574, 3.445, 18.467], [8.72, 1.78, 20.29], [6.148, 8.789, 22.541], [7.456, 3.531, 20.467], [0.813, 8.538, 14.942], [3.624, 8.788, 22.348], [3.661, 3.539, 24.303], [8.87, 5.289, 22.348], [2.369, 5.288, 23.933], [3.502, 8.78, 20.158], [1.865, 4.8, 19.344], [8.73, 8.813, 20.247], [2.369, 8.788, 23.932], [2.266, 8.576, 16.365], [8.912, 0.042, 24.295], [8.91, 7.039, 24.306], [7.618, 8.788, 23.929], [10.01, 6.967, 20.686], [10.286, 0.04, 22.828], [6.47, 3.538, 24.354], [3.62, 5.289, 22.346], [7.62, 1.79, 23.925], [3.66, 7.039, 24.301], [5.036, 0.04, 22.83], [6.473, 0.041, 24.354], [1.22, 3.538, 24.36], [3.473, 5.438, 20.242], [7.618, 5.288, 23.931], [6.921, 3.314, 16.666], [8.52, 1.693, 16.874], [1.223, 0.04, 24.354], [1.22, 7.042, 24.364], [6.47, 7.04, 24.357], [7.542, 0.016, 20.404], [4.839, 0.03, 20.662], [1.614, 0.281, 16.972], [5.032, 3.539, 22.829], [8.872, 8.786, 22.346], [4.426, 3.53, 20.592], [4.734, 5.542, 18.653], [0.898, 1.791, 22.541], [5.033, 7.037, 22.83], [6.597, 0.294, 16.801], [6.156, 7.112, 18.989], [9.336, 7.206, 16.737], [1.864, 2.029, 19.242], [1.803, 3.635, 16.908], [7.327, 5.678, 14.54], [8.128, 8.811, 16.293], [9.856, 5.15, 18.603], [6.525, 6.958, 16.897], [1.18, 2.881, 12.916], [2.32, -0.089, 20.433], [7.339, 5.327, 18.642], [8.477, 5.198, 16.619], [9.628, 2.757, 13.209], [7.053, 8.271, 14.275], [4.86, 7.09, 20.694], [1.752, 6.753, 16.89], [2.358, 7.129, 20.348], [5.139, 6.211, 15.589], [6.004, 3.557, 18.759], [3.39, 1.976, 15.687], [1.097, 9.722, 13.321], [2.895, 10.059, 14.857], [5.727, 2.038, 15.361], [9.353, -0.041, 16.478], [1.136, 1.41, 14.499], [0.777, 6.915, 18.74]]}, "run_times": ["melt and quench of 2 cells with the learned potential PET-MAD, 64 runs (167 atoms): 2,707 to 6,148 s each on 4 vCPUs (AMD EPYC, Intel Xeon).", "r²SCAN relaxation in VASP, 127 runs (167 atoms): 1,610 to 22,745 s each on 16 vCPUs (AMD EPYC, Intel Xeon).", "HSE06 single point in VASP, 4 runs (167 atoms): 1,684 to 2,945 s each on 16 vCPUs (AMD EPYC, Intel Xeon).", "r²SCAN relaxation in VASP, with no result as it passed its time limit: 24,004 s on 16 vCPUs (Intel Xeon)."]}